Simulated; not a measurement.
{"formula": "Ni2PdGa", "space_group": "P4/mmm", "property": "orbital make-up of the electronic states", "method": {"name": "r²SCAN, with Löwdin's projections of the states", "program": "our DFT code", "known_error": "In our tests on 61 crystals, our DFT code and VASP agreed within 0.05 eV on a centre and 1 point on a share nine times in ten, but another choice of orbitals often changes a share by 10 to 60% of itself, and typically moves a centre by 0.1 eV, or by 0.3 for an early metal's d and 0.7 for a metal's p."}, "notes": ["Our DFT code projects the states on free atoms' orbitals, made orthogonal by Löwdin's method, and our own script averages over energy, so counts and shares are approximate.", "A shell's centre is the mean energy of the middle 80% of its filled states, over all its element's atoms, and its marks are the means around their 10% and 90% points. Its count includes its share of the bonds, so a formally empty shell has one too.", "Energies are from the Fermi level, and states are counted down to −12 eV, or −17 for Ga 4s and Ga 4p. A shell may have gaps between its marks, so its centre is a mean and needn't be a level. Weight in a distant band can pull a mark far out, and the centre too.", "Densities of states are of both spins, and are converged to about 5%, except beside narrow peaks and in dips. Those at the Fermi level are averaged over about 0.1 eV, so beside a steep edge they take in its tail.", "The rest of the states lies in shells that aren't named, such as most elements' outer s, or in no orbital, as between the atoms. Most metals' empty p shells aren't projected on, so their neighbours' counts and shares take in part of that weight.", "The remaining notes are on the crystal's structure and ground state.", "r²SCAN can give a metal moments that are too large, or that the real one lacks, and can choose the wrong order."], "values": {"filled_shells": {"Ni 3d": {"electrons_per_atom": 8.8, "centre_eV": -1.71, "lower_mark_eV": -3.7, "upper_mark_eV": -0.6}, "Pd 4d": {"electrons_per_atom": 9.3, "centre_eV": -3.74, "lower_mark_eV": -5.4, "upper_mark_eV": -1.3}, "Ga 4s": {"electrons_per_atom": 1.3, "centre_eV": -7.09, "lower_mark_eV": -9.4, "upper_mark_eV": -1.1}, "Ga 4p": {"electrons_per_atom": 2.3, "centre_eV": -4.19, "lower_mark_eV": -7.0, "upper_mark_eV": -1.6}}, "states_at_the_fermi_level_per_eV_per_atom": 0.57, "mean_states_per_eV_per_atom_in_ranges_from_the_fermi_level": {"−1.5 to 0 eV": 1.79, "−0.3 to 0 eV": 0.58, "0 to 0.3 eV": 0.67, "0 to 1.5 eV": 0.4}, "shares_at_the_fermi_level_percent": {"Ni 3d": 66, "Pd 4d": 11, "Ga 4p": 7, "Ga 4s": 6, "the rest": 10}, "states_at_the_fermi_level_per_eV_per_atom_of_its_element": {"Ni 3d": 0.75, "Pd 4d": 0.24, "Ga 4s": 0.14, "Ga 4p": 0.15}}, "structure": {"cell": {"a": 3.649, "c": 3.71}, "sites": [["Ni", "2e", 0, 0.5, 0.5], ["Pd", "1a", 0, 0, 0], ["Ga", "1c", 0.5, 0.5, 0]], "relaxed_in": "r²SCAN", "starting_structure": "a calculated one from the Alexandria database"}, "ground_state": {"method": "r²SCAN", "program": "our DFT code", "energy_above_hull_meV_per_atom": 85, "magnetic_order": "ferromagnetic"}, "notes_on_the_results": {"notes": ["Within 1.5 eV of the Fermi level the density of states, per eV and atom and averaged over about 0.1 eV, is highest (2.75) at −1.40 eV. It stays above half of that from −1.88 to −0.53 eV, which reaches beyond those 1.5 eV. Within 1.5 eV of the Fermi level it is lowest (0.18) at +0.65 eV."]}, "run_times": {"this_property": ["Our DFT code, r²SCAN single point with density of states (4 atoms, 10×10×10 k-mesh, 18×18×18 k-mesh for the density of states, spin-polarised): 49 s on 4 vCPUs (AMD EPYC)."]}}